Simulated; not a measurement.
{"formula": "Rb3Ho2YS6", "space_group": "C2/m", "property": "effective masses", "method": {"name": "r²SCAN+rVV10 without spin–orbit coupling or phonons, as the bare bands' conductivity masses, averaged over each edge's carriers at 300 K", "program": "Our DFT code and BoltzTraP2 26.3.1", "known_error": "We have no test with 4f electrons in the core, and in our tests against HSE06 with spin–orbit coupling, r²SCAN's mean masses were 8% off for the electrons of 12 semiconductors and 13% off for the holes of nine, which were mostly too light."}, "notes": ["A carrier's mass is the harmonic mean over directions.", "The distance to the next band is the least at one k-point, among the states within 0.1 eV of the edge.", "Real 4f levels, which are left out, can lie within the gap, and then take the place of a band edge.", "Spin–orbit coupling splits a degenerate valence top, and can make the holes' density-of-states mass lighter.", "Coordinates of k are in the reciprocal axes of the conventional cell.", "The remaining notes are on the crystal's structure and ground state.", "Ho is calculated as trivalent, with its 4f electrons held in the core, so their moment and levels are left out. Its PAW file is pslibrary's, regenerated with an added f projector that was set by agreement with VASP.", "The gap in r²SCAN+rVV10 is usually too narrow, but the 4f levels that are left out, above all Pr's and Tb's, can really lie inside a wide gap, and make the real one narrower still."], "caution": "Some of these results are doubtful; see the notes after them.", "structure": {"cell": {"a": 6.974, "b": 12.08, "c": 7.954, "beta": 107}, "sites": [["Rb", "2a", 0, 0, 0], ["Rb", "4g", 0, 0.3336, 0], ["Ho", "4h", 0, 0.1667, 0.5], ["Y", "2d", 0, 0.5, 0.5], ["S", "4i", 0.2294, 0, 0.6932], ["S", "8j", 0.2319, 0.3325, 0.6933]], "relaxed_in": "r²SCAN+rVV10", "starting_structure": "a calculated one from the Alexandria database"}, "values": {"electron_mass_mₑ": 0.54, "electron_masses_by_direction_mₑ": {"along a": 0.49, "along b": 0.49, "normal to the ab plane": 0.67}, "electron_density_of_states_mass_mₑ": 1.3, "effective_density_of_conduction_states_at_300_K_per_cm3": 3.9e+19, "conduction_bottom_at": "zone-boundary point k = (0.5, 0.5, −0.5)", "distance_to_the_next_conduction_band_eV": 0.49, "hole_mass_mₑ": 0.91, "hole_masses_by_direction_mₑ": {"along b": 0.65, "along a": 0.65, "normal to the ab plane": 4.5}, "hole_density_of_states_mass_mₑ": 1.8, "effective_density_of_valence_states_at_300_K_per_cm3": 5.9e+19, "valence_top_at": "Γ", "distance_to_the_next_valence_band_eV": 0.0}, "ground_state": {"method": "r²SCAN+rVV10", "program": "our DFT code", "energy_above_hull_meV_per_atom": 0, "magnetic_order_without_4f_moments": "none"}, "notes_on_the_results": {"notes": ["Two bands meet at the valence top, to within 5 meV.", "HSE06 puts the conduction bottom at zone-boundary point k = (0, 1, 0), so the electrons' masses may differ from these."]}, "run_times": {"this_property": ["Our DFT code, r²SCAN+rVV10 single point with band energies, 6 runs (12 atoms, 30 k-points): from 9 s (bands at 55 k-points) to 24 s (bands at 300 k-points) on 16 vCPUs, summing to 98 s.", "BoltzTraP2, band interpolation and Boltzmann transport (12 atoms, 6 bands, 673 irreducible k-points): 25 s on 4 vCPUs (AMD EPYC).", "Together these used 28 vCPU-minutes."]}}